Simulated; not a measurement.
{"material": "amorphous Zr₇₂Si₂₈", "family": "amorphous metals", "design": {"base": "Zr", "second": "Si", "second_percent": 28, "third": null, "third_percent": 0, "fourth": null, "fourth_percent": 0}, "nominal_atomic_percent": {"Si": 28.0, "Zr": 72.0}, "method": "One cell of this glass, which learned potentials quenched from the melt and DFT then relaxed. One cell's values scatter about the glass's. So fast a quench leaves more disorder than a real glass has, and the composition may really crystallise or unmix. VASP then calculated the cells in r²SCAN at one k-point, without spin. A cell counts as relaxed if no force is over 0.15 eV/Å. For the moduli, our DFT code relaxed the atoms of this cell further, to a tolerance of 0.01 eV/Å, in r²SCAN at one k-point, at VASP's volume and with spin treated as in VASP. No atom moved by more than 0.03 Å. Our DFT code then relaxed the atoms again under each of six strains, at ±1%. A cell gives no moduli if an atom then moves by over 0.15 Å. One k-point is coarse for a metal, so a finer mesh could move the moduli either way. The moduli are Voigt's averages, an upper bound. Neighbours are counted within the mean of their solid-angle shells, and their means are over the atoms. The mean bond length averages each kind of bond's median. The formation energy is from the elements' crystals and molecules, whose runs had their own cutoff and k-meshes, with no correction.", "check_against_measurements": {"summary": "Against measurements on amorphous metals, this method's mean error, and its root-mean-square error in a change, were: density 3% high and 9% (31 cases); Young's modulus 9% low and 17% (58 cases, and 2 with no value). Over amorphous materials of all sorts, they were 1% high and 2% for 50 bond lengths, and 1% high and 13% for 53 coordination numbers. No formation energy or thermal conductivity was compared. Magnetisations were compared almost only for alloys rich in Fe, Co and Ni. The spins start parallel, so a dilute alloy can keep a moment here and really be no ferromagnet, as Co₄₅Y₅₅ did, with 0.12 T. Moduli for which DFT relaxed the atoms under strain, as here, weren't compared with measurements. In those that were, a learned potential proposed how the atoms shift, which relaxes them less fully, and so gives stiffer values. So this record's method is probably further below measured moduli, on average, than that comparison shows.", "properties": {"density": {"bar": "missed, with an error in a change of 9%, against a bar of 5.5% and 80% for predicting no change", "least_change_taken_as_resolved": "10%"}, "Young's modulus": {"bar": "unchecked", "least_change_taken_as_resolved": "22%"}}}, "atoms_in_the_cell": {"Si": 28, "Zr": 72}, "density_g_per_cm3": 5.98, "youngs_modulus_gpa": 106.832, "mean_coordination": 11.98, "mean_bond_length_angstrom": 3.07, "formation_energy_ev_per_atom": -0.446, "bulk_modulus_gpa": 109.063, "shear_modulus_gpa": 39.96, "failures": [], "structure_from_the_learned_potential": {"cubic_cell_side_angstrom": 12.696, "positions_angstrom": {"Si": [[4.559, 4.423, 7.19], [10.128, 6.331, 3.458], [0.259, 10.616, 8.548], [1.296, 8.374, 12.67], [9.77, 1.65, 0.823], [8.675, 9.987, 0.795], [9.681, 6.293, 7.346], [4.591, 3.377, 1.489], [11.943, 3.187, 6.562], [10.568, 4.805, 11.328], [7.448, 2.541, 5.142], [10.859, 6.699, 9.424], [5.662, 8.619, 3.531], [7.904, 5.46, 0.279], [5.487, 12.051, 5.341], [1.215, 8.017, 7.074], [4.872, 0.894, 9.575], [2.106, 3.133, 4.303], [1.483, 7.014, 3.443], [9.894, 11.764, 1.998], [3.644, 10.918, 6.309], [1.295, 12.163, 3.445], [1.227, 1.966, 9.694], [0.306, 2.981, 1.706], [5.852, 9.169, 9.435], [4.622, 12.366, 1.002], [8.927, 9.998, 5.947], [10.365, 1.205, 9.554]], "Zr": [[9.941, 4.377, 5.345], [11.155, 8.82, 7.212], [9.556, 1.716, 6.823], [6.863, 7.755, 11.764], [12.515, 4.721, 3.912], [12.148, 7.561, 4.972], [8.048, 7.603, 2.089], [2.57, 12.546, 8.402], [0.075, 5.288, 0.111], [0.447, 4.622, 9.883], [2.682, 0.555, 11.613], [12.536, 1.641, 4.392], [4.768, 3.579, 4.403], [6.016, 9.403, 6.195], [8.231, 5.771, 10.049], [10.307, 9.19, 3.169], [2.428, 5.63, 5.492], [7.372, 4.79, 6.845], [3.091, 8.464, 5.082], [7.661, 0.57, 9.585], [8.539, 2.904, 11.459], [5.433, 1.784, 12.09], [1.953, 3.072, 7.059], [10.795, 9.52, 10.175], [12.309, 0.252, 1.402], [3.913, 8.337, 11.328], [2.289, 10.943, 0.847], [7.686, 4.816, 3.626], [5.493, 4.842, 11.744], [3.339, 8.086, 1.826], [9.945, 12.307, 11.732], [8.341, 7.474, 5.207], [2.518, 4.886, 2.234], [2.993, 0.715, 5.268], [5.404, 1.757, 6.949], [9.313, 1.436, 3.473], [6.568, 3.346, 9.248], [7.474, 12.629, 0.719], [7.635, 10.767, 3.504], [12.436, 0.667, 7.546], [3.919, 10.933, 3.443], [12.46, 5.754, 7.285], [5.349, 6.464, 5.313], [11.684, 10.015, 0.283], [7.3, 3.035, 1.488], [12.538, 12.365, 10.688], [9.989, 11.462, 8.259], [11.778, 2.432, 11.706], [0.984, 10.749, 5.879], [7.921, 12.528, 6.021], [0.608, 7.832, 9.923], [2.712, 6.113, 8.54], [9.981, 7.352, 12.224], [4.874, 11.269, 11.089], [5.847, 9.864, 1.071], [3.641, 3.28, 9.649], [1.811, 10.414, 10.802], [2.242, 3.175, 12.346], [8.296, 8.496, 8.359], [0.707, 9.625, 2.893], [7.824, 10.495, 10.846], [5.563, 6.542, 8.819], [10.237, 3.849, 8.719], [12.122, 7.222, 1.808], [10.251, 4.272, 1.538], [2.747, 1.413, 2.168], [5.787, 11.516, 8.1], [5.884, 0.963, 3.247], [2.632, 6.004, 11.753], [3.293, 9.268, 8.35], [5.478, 6.034, 2.006], [10.862, 11.746, 4.751]]}}, "structure_relaxed_by_dft": {"cubic_cell_side_angstrom": 12.687, "positions_angstrom": {"Si": [[4.552, 4.396, 7.147], [10.13, 6.337, 3.452], [0.241, 10.572, 8.523], [1.255, 8.333, 12.66], [9.788, 1.648, 0.837], [8.691, 10.016, 0.847], [9.693, 6.244, 7.358], [4.677, 3.346, 1.509], [11.887, 3.159, 6.498], [10.619, 4.801, 11.304], [7.461, 2.573, 4.977], [10.888, 6.654, 9.474], [5.635, 8.659, 3.531], [7.871, 5.459, 0.393], [5.468, 12.092, 5.371], [1.182, 8.007, 7.043], [4.846, 0.889, 9.557], [2.134, 3.148, 4.333], [1.468, 7.02, 3.388], [9.962, 11.77, 2.048], [3.648, 10.899, 6.32], [1.361, 12.132, 3.405], [1.171, 1.962, 9.706], [0.281, 2.984, 1.703], [5.796, 9.165, 9.412], [4.608, 12.378, 0.965], [8.892, 10.01, 5.964], [10.345, 1.203, 9.546]], "Zr": [[9.899, 4.344, 5.305], [11.128, 8.855, 7.206], [9.456, 1.726, 6.851], [6.695, 7.695, 11.803], [12.546, 4.712, 3.903], [12.124, 7.535, 4.977], [8.034, 7.665, 2.13], [2.52, 12.537, 8.427], [0.141, 5.314, 0.124], [0.504, 4.659, 9.907], [2.616, 0.589, 11.647], [12.602, 1.594, 4.39], [4.802, 3.595, 4.365], [6.002, 9.409, 6.204], [8.263, 5.778, 10.035], [10.303, 9.206, 3.252], [2.386, 5.678, 5.461], [7.365, 4.783, 6.813], [3.053, 8.477, 5.036], [7.632, 0.53, 9.671], [8.566, 2.897, 11.454], [5.465, 1.768, 12.075], [1.849, 3.12, 7.086], [10.75, 9.421, 10.11], [12.392, 0.244, 1.308], [3.806, 8.343, 11.241], [2.351, 10.921, 0.831], [7.634, 4.988, 3.61], [5.558, 4.756, 11.719], [3.356, 8.101, 1.771], [9.93, 12.288, 11.726], [8.389, 7.484, 5.247], [2.587, 4.868, 2.243], [2.995, 0.73, 5.328], [5.497, 1.791, 6.944], [9.488, 1.473, 3.501], [6.64, 3.313, 9.263], [7.515, 12.612, 0.716], [7.65, 10.771, 3.506], [12.37, 0.632, 7.492], [3.938, 10.966, 3.472], [12.448, 5.711, 7.263], [5.36, 6.485, 5.26], [11.616, 9.969, 0.282], [7.377, 2.984, 1.637], [12.475, 12.327, 10.639], [9.832, 11.477, 8.309], [11.801, 2.432, 11.699], [0.967, 10.727, 5.848], [7.922, 12.524, 5.966], [0.614, 7.806, 9.94], [2.697, 6.116, 8.438], [9.882, 7.347, 12.176], [4.791, 11.248, 11.057], [5.851, 9.915, 1.073], [3.611, 3.285, 9.629], [1.729, 10.402, 10.808], [2.296, 3.205, 12.376], [8.241, 8.412, 8.343], [0.698, 9.599, 2.837], [7.797, 10.419, 10.902], [5.549, 6.5, 8.852], [10.294, 3.841, 8.716], [12.067, 7.239, 1.779], [10.248, 4.322, 1.496], [2.765, 1.443, 2.192], [5.83, 11.521, 8.084], [5.849, 0.923, 3.202], [2.755, 5.951, 11.635], [3.239, 9.272, 8.374], [5.445, 6.045, 1.937], [10.824, 11.728, 4.819]]}}, "run_times": ["tight r²SCAN relaxation in our DFT code, 6 runs (100 atoms): 21 to 130 s each on 16 vCPUs (AMD EPYC, Intel Xeon).", "r²SCAN relaxations in our DFT code at a strain of each sign, 20 runs (100 atoms): 41 to 273 s each on 16 vCPUs (AMD EPYC, Intel Xeon)."]}